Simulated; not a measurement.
{"film": "amorphous InGaZnO₄ of low density (5.53 g/cm³)", "defect": "an oxygen vacancy", "method": "Plane-wave PAW DFT in VASP 6.6.1, with the potentials In_d, Ga_d_GW, Zn, O and H, at 450 eV, in a periodic amorphous cell of about 72 metal atoms, made self-consistent at the one k-point (¼, ¼, ¼). Each run begins with a rough one in PBEsol, which in a charged cell gives a BRMIX warning, as it starts from neutral atoms. Every run is a single point at a structure that r²SCAN relaxed in our DFT code, in a cell that a learned potential had quenched. A defect's structure is a minimum from a search about one site. It needn't be the lowest there, nor its charge the stable one. The cell has one defect for about 100 O, and a uniform background cancels any charge. Its O are matched to the perfect film's by the least movement, which also names any vacant site, and a distance from the defect is from the nearest of that site and its H. r²SCAN and LAK are meta-GGAs, and HSE06 is a screened hybrid. A shift is a core electron's binding energy, as XPS sees it, less its element's mean in the perfect cell. An initial-state shift has no hole, and is that of the depth of r²SCAN's 1s level, for the metals too. A shift with the hole comes from the cost in total energy of taking an electron from one atom's O 1s, In 3d, Ga 2p or Zn 2p shell and out of the cell, while the valence electrons relax, without spin, and the atoms and the other core electrons are held. That cost less the 1s level's depth is set against its mean over eight O, or two atoms of that metal, drawn at random from the perfect cell, and the difference is added to the initial-state shift. A defect's cell is aligned with the perfect one on the levels of the half of the atoms that lie furthest from the defect. The atoms described are any hydroxyl's O, the nearest metal to any H on metal and, where electrons are trapped, the nearby metal or pair of metals whose spheres gain most s electrons in r²SCAN. Beside an H, those must also match the metals that hold the electrons in our DFT code. If that leaves no O or no metal, the most changed one is added, which is that within 4 Å whose 1s level the defect moves most, up or down. In, Ga and Zn count as bonded to O within 2.65, 2.35 and 2.5 Å, and to H within 2.45, 2.2 and 2.25, and H to O within 1.3.", "film's_making": "The film is modelled by 8 cubic, periodic and stoichiometric cells of 168 atoms, with no surface and no hydrogen of their own. A learned potential cooled each from a melt, at 10 K/ps from 1,900 to 700 K, in a swollen box that it then released, which left it less dense, with wider voids. r²SCAN relaxed the cells to zero pressure, though a cube keeps a shear stress of about 1 GPa, and aged them: it put a vacancy (neutral, and +2) or a proton at each O, or a hydride beside each metal atom, relaxed, undid that and relaxed again, and kept any form that was over 0.04 eV lower with no O–O or metal–metal bond. A wider search can still find lower ones. A sputtered or ALD film isn't made so, and its structure may differ.", "known_errors": "An initial-state shift can have the wrong sign beside a defect: in our first 450 or so defects, r²SCAN's hole added 0.4 to 1.0 eV at a hydroxyl, and took 0.3 to 1.0 eV from a metal with trapped electrons, 0.2 ± 0.1 from a hydride's metal and 0.1 ± 0.2 from an O beside a vacancy. Beside a charged defect that was alone, with no free carriers, the shifts would be roughly 0.2 eV higher for each positive charge and lower for each negative one, which can be 100% of them, and that isn't added. The few drawn atoms leave the zero of the shifts with a hole unsure by about 0.04 eV, or 8% of a shift of 0.5 eV. In five defects' cells, a cutoff of 600 eV or four k-points moved r²SCAN's shifts by at most 0.01 eV, or 2% of their mean size. Between gases, such shifts were within about 5% of those of PySCF with all electrons, though each metal had only two or three gases. No larger cell was tried, and no second code has repeated a film.", "lab_check": "Against hydroxyls' measured O 1s shifts in eight crystalline hydroxides and oxyhydroxides, r²SCAN's were 14% (0.16 eV) off on average, mostly too small, which passes our bar of 25%. LAK's and HSE06's were 12% off. In amorphous InGaZnO₄, ZnGa₂O₄ and ZnAl₂O₄, seven separations of O 1s from a metal's line, less the same in that metal's own oxide, were 92% (0.23 eV) off in r²SCAN, which misses that bar, though the sources themselves scatter by 0.1 to 0.3 eV. The shifts of metal–metal bonds in GaSe and InSe had the right sign and were 33% too small, but are too few for a test. No shift at a vacancy or a hydride was checked.", "series": "XPS shifts: oxygen vacancies in amorphous InGaZnO₄ of low density (5.53 g/cm³)", "cell": {"name": "cell 6, site 78", "atoms_with_no_defect": "In24 Ga24 Zn24 O96", "side_Å": 13.27, "film's_density_g/cm³": 5.53}, "charge": "+2", "metals_about_the_vacant_site_in_the_perfect_film": "In2Ga2", "atoms_within_4_Å_of_the_defect_or_described_below,_by_their_numbers_in_this_cell,_xyz_in_Å": "the vacant site: 0.00 0.00 0.00; In 20: 0.87 -2.07 0.31; O 91: 1.36 -1.05 -1.54; Ga 31: 1.59 1.30 1.42; O 151: -1.98 1.53 0.14; In 14: 1.34 1.00 -2.02; O 125: 1.97 -0.59 1.69; O 159: 2.10 1.80 -0.22; O 154: -0.25 -1.85 2.15; O 114: 0.00 1.69 2.34; Ga 27: -3.02 0.02 0.09; O 120: -0.18 2.35 -2.25; Ga 38: -1.31 2.89 -0.98; O 156: -2.90 -1.15 1.44; O 85: -3.05 -0.73 -1.58; O 158: -0.54 -3.49 -0.14; Ga 30: 1.04 -1.20 3.29; In 1: -1.72 2.86 1.86", "atoms": [{"line": "O 1s of atom 91", "is": "the most changed O within 4 Å", "neighbours_(and_how_many_O_each_metal_has)": "In at 2.10 Å (5 O), In at 2.17 Å (5 O), In at 2.26 Å (6 O), In at 2.35 Å (6 O)", "from_the_defect_Å": 2.31, "in_the_perfect_film": "In at 2.11 Å (6 O), In at 2.16 Å (6 O), In at 2.17 Å (6 O), In at 2.21 Å (6 O)", "moved_from_there_Å": 0.39, "initial-state_shift_in_r²SCAN_eV": 0.66, "of_which_the_change_from_the_perfect_film_eV": 0.61, "shift_with_the_hole_eV": {"r²SCAN": 0.29, "LAK": 0.34, "HSE06": 0.35}}, {"line": "In 3d of atom 20", "is": "the most changed metal within 4 Å", "neighbours": "O at 2.05, 2.13, 2.16, 2.17 and 2.31 Å; nearest metal Ga at 3.10 Å", "from_the_defect_Å": 2.26, "in_the_perfect_film": "O at 2.05, 2.17, 2.18, 2.21, 2.23 and 2.46 Å; nearest metal Zn at 3.11 Å", "moved_from_there_Å": 0.22, "initial-state_shift_in_r²SCAN_eV": 0.54, "of_which_the_change_from_the_perfect_film_eV": 0.4, "shift_with_the_hole_eV": {"r²SCAN": 0.52, "LAK": 0.53, "HSE06": 0.57}}], "other_atoms_within_4_Å": {"columns": "the atom (and its neighbours), its distance from the defect in Å, its initial-state shift in r²SCAN, and the change in that from the perfect film, in eV", "rows": ["Ga 31 (4 O, was 5 O) 2.50 0.64 0.27", "O 151 (InGa2) 2.51 0.30 0.22", "In 14 (5 O, was 6 O) 2.62 0.19 0.28", "O 125 (InGa2Zn) 2.67 1.15 0.29", "O 159 (In2Ga) 2.78 0.51 0.58", "O 154 (InGa2, was InGa2Zn) 2.85 -0.19 0.23", "O 114 (InGa2) 2.89 0.35 0.18", "Ga 27 (4 O) 3.02 -0.04 0.01", "O 120 (InGaZn) 3.26 0.07 0.11", "Ga 38 (4 O) 3.32 -0.07 0.03", "O 156 (Ga2Zn) 3.43 -0.41 -0.05", "O 85 (InGa2) 3.51 -0.26 -0.26", "O 158 (In2Zn) 3.53 -0.10 0.04", "Ga 30 (4 O) 3.65 0.32 0.24", "In 1 (5 O) 3.82 0.01 0.05"]}, "initial-state_shifts_in_r²SCAN_of_the_cell's_95_O": {"mean_change_from_the_perfect_film_of_the_10_within_4_Å_eV": 0.2, "greatest_eV": {"here": 1.15, "at_the_same_sites_in_the_perfect_film": 0.86}, "number_over_+0.8_eV": {"here": 1, "at_the_same_sites_in_the_perfect_film": 1}}, "rough_addition_to_the_shifts_beside_the_defect_if_it_were_alone,_with_no_background_or_free_carriers,_as_a_point_charge_in_the_film's_calculated_static_permittivity_eV": 0.46, "mean_seconds_for_one_hole_on_16_vCPUs,_with_the_last_two_starting_from_r²SCAN's_orbitals": {"the start in PBEsol": 212, "r²SCAN": 343, "LAK": 424, "HSE06": 2398}, "run_times": ["r²SCAN ground state, with core levels and field gradients, in VASP, 2 runs (167 to 168 atoms): 847 to 860 s each on 16 vCPUs (AMD EPYC, Intel Xeon).", "single points with a core hole in r²SCAN, then LAK, then HSE06, in VASP, 2 runs (167 atoms): 3,255 to 3,502 s each on 16 vCPUs (Intel Xeon).", "LAK ground state, with core levels and field gradients, in VASP (167 atoms): 882 s on 16 vCPUs (AMD EPYC).", "HSE06 ground state, with core levels and field gradients, in VASP (167 atoms): 3,209 s on 16 vCPUs (AMD EPYC)."]}